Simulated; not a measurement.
{"formula": "CrTiO3(OH)", "space_group": "Pmc2_1", "property": "electric field gradients and quadrupole couplings", "method": {"name": "r²SCAN+U (U = 1 eV on Cr and 1.4 eV on Ti)", "program": "dft", "known_error": "In our tests on 74 crystals, none a known magnet or with a U, 83 quadrupole couplings lay typically 10% from the measured ones, but small ones can be far off, and in four salts with nearly degenerate d orbitals Fe's Mössbauer splittings were mostly 1.6 to 3 times too large."}, "notes": ["The gradients are for atoms at rest. Vzz is the tensor's principal value of largest size. A coupling is the size of eQVzz/h, for the isotope's tabulated quadrupole moment Q (Stone, IAEA, INDC(NDS)-0833, 2021). A site's number counts its element's sites in the structure's order.", "The gradients are those of the magnetic state, whose order, uneven filling of the orbitals or slight distortion can give a site a gradient or an asymmetry that the structure's symmetry forbids. Where it makes a site's atoms differ, the largest is given. An NQR line leaves out the hyperfine field of that order, which would split it.", "Our tests had no ²H. Where water or a CH₃, NH₃ or NH₄ group turns, a measured coupling is an average, and can be far smaller.", "The remaining notes are on the crystal's structure and ground state.", "In our tests on oxides, the gap in r²SCAN with a U missed measured ones by 0.5 eV on average, and was about as often too wide as too narrow.", "r²SCAN+U can choose the wrong magnetic order, or give one to a crystal that really has none."], "caution": "Some of these results are doubtful; see the notes after them.", "structure": {"cell": {"a": 2.948, "b": 4.72, "c": 9.737}, "sites": [["Cr", "2a", 0, 0.2077, 0], ["Ti", "2b", 0.5, 0.302, 0.2829], ["O", "2a", 0, 0.084, 0.3582], ["O", "2a", 0, 0.4509, 0.168], ["O", "2b", 0.5, 0.0152, 0.1031], ["O", "2b", 0.5, 0.4163, 0.9139], ["H", "2b", 0.5, 0.1895, 0.6124]], "relaxed_in": "r²SCAN+U (U = 1 eV on Cr and 1.4 eV on Ti)", "starting_structure": "a calculated one, made by putting other elements into a structure from the Materials Project or the Crystallography Open Database and relaxing it with the learned potential PET-OMat"}, "values": {"sites": {"Cr": {"Vzz_1e21_V_per_m2": -1.56, "asymmetry": 0.13, "isotope": "53Cr", "quadrupole_coupling_size_MHz": 5.66, "highest_NQR_line_MHz": 2.84}, "Ti": {"Vzz_1e21_V_per_m2": -2.64, "asymmetry": 0.81, "Vzz_axis": "along a", "isotope": "49Ti", "quadrupole_coupling_size_MHz": 15.7, "highest_NQR_line_MHz": 3.14}, "O1": {"Vzz_1e21_V_per_m2": -3.42, "asymmetry": 0.9, "isotope": "17O", "quadrupole_coupling_size_MHz": 2.12, "highest_NQR_line_MHz": 0.57}, "O2": {"Vzz_1e21_V_per_m2": -1.93, "asymmetry": 0.89, "isotope": "17O", "quadrupole_coupling_size_MHz": 1.2, "highest_NQR_line_MHz": 0.322}, "O3": {"Vzz_1e21_V_per_m2": 10.7, "asymmetry": 0.18, "isotope": "17O", "quadrupole_coupling_size_MHz": 6.6, "highest_NQR_line_MHz": 1.97}, "O4": {"Vzz_1e21_V_per_m2": -4.13, "asymmetry": 0.09, "isotope": "17O", "quadrupole_coupling_size_MHz": 2.56, "highest_NQR_line_MHz": 0.767}, "H": {"Vzz_1e21_V_per_m2": 4.01, "asymmetry": 0.01, "isotope": "2H", "quadrupole_coupling_size_MHz": 0.277, "highest_NQR_line_MHz": 0.209}}}, "ground_state": {"method": "r²SCAN+U", "program": "dft", "energy_above_hull_meV_per_atom": 15, "magnetic_order": "antiferromagnetic"}, "notes_on_the_results": {"notes": ["Where the asymmetry is near 1, Vzz's sign and axis say little."]}, "run_times": {"this_property": ["r²SCAN+U single point with electric field gradients (28 atoms, 144 k-points, spin-polarised): 62 s on 16 vCPUs (Intel Xeon)."]}}